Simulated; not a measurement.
{"series": "A molecule breaks one of a surface atom's bonds (the etchant: HCl; the proton's relay: none; the surface: Si₀.₅Ge₀.₅(100)-(2×1), with one H on each dimer atom; the site: 1; the atom's end groups: H; the atom's bonds to the solid: 3; the kind of bond: one to the solid)", "what_changes": "the bond", "about": "These values are gathered from the members' own records, and the series may have further members that aren't given here. A pair of members is compared in the methods that have both. The methods disagree on it if two put it in opposite orders, each by more than any stated margin, and it's otherwise too close to tell if one is within that margin. Signs are counted likewise. A percentage is null where the mean size is within the margin. Agreement between methods doesn't show that they're right.", "quantities": [{"quantity": "the adsorption energy, in eV", "methods_and_checks": ["Plane-wave PAW DFT on slabs in the DFT code, with no zero-point terms. A learned potential proposed the structures, r²SCAN+rVV10 converged them, and any other method is a single point on those. Where 17 saddles from the same search were set against experiments, mostly for small molecules on silicon and metals, r²SCAN+rVV10's energy from the gas was off by 0.38 eV on average (70% of their mean size), and too low in 16. Against seven measured activation energies of eliminations from silanes, halodisilanes and germanes in the gas, r²SCAN+rVV10 with zero-point terms was off by 0.18 eV on average (8%), and missed our mark on the changes between like reactions (0.28 eV off, or about 100% of their mean size). On those molecules ωB97M-V (7%) and CCSD(T) (5%) met our marks. The highest step of one atom's removal didn't predict the measured activation energies of eight whole etches of Si and SiO₂, and missed our mark. Three of those, all by halogens or their atoms, had a stage for which no path to a stable product was found, and the other five were off by 0.8 eV on average (about 80%). RPBE has no dispersion term, so can put a state that dispersion binds, as it does a large adsorbed molecule, far too high. The methods' agreement is therefore also counted without it."], "members": [{"member": "to *Ge (a back bond)", "note": "Its own record lists a doubt.", "r²SCAN+rVV10": -0.2, "HSE06-D3(BJ)": -0.25, "rev-vdW-DF2": -0.19, "RPBE": 0.14, "ωB97M-V": -0.22}, {"member": "to *SiH (a dimer bond)", "note": "Its own record lists a doubt.", "r²SCAN+rVV10": -0.2, "HSE06-D3(BJ)": -0.25, "rev-vdW-DF2": -0.18, "RPBE": 0.14, "ωB97M-V": -0.22}], "agreement": {"margin": 0.03, "all methods but RPBE": {"on_each_member's_sign": {"agree": 2, "disagree": 0}, "on_each_pair's_order": {"agree": 0, "disagree": 0, "too_close_to_tell": 1}}, "all methods": {"on_each_member's_sign": {"agree": 0, "disagree": 2}, "on_each_pair's_order": {"agree": 0, "disagree": 0, "too_close_to_tell": 1}}, "HSE06-D3(BJ) against r²SCAN+rVV10": {"on_each_member's_sign": {"agree": 2, "disagree": 0}, "on_each_pair's_order": {"agree": 0, "disagree": 0, "too_close_to_tell": 1}, "mean_difference": -0.05, "mean_absolute_difference_as_percent_of_the_mean_size": 25.0, "mean_absolute_difference_in_changes_between_members_as_percent_of_their_mean_size": null}, "rev-vdW-DF2 against r²SCAN+rVV10": {"on_each_member's_sign": {"agree": 2, "disagree": 0}, "on_each_pair's_order": {"agree": 0, "disagree": 0, "too_close_to_tell": 1}, "mean_difference": 0.015, "mean_absolute_difference_as_percent_of_the_mean_size": 7.5, "mean_absolute_difference_in_changes_between_members_as_percent_of_their_mean_size": null}, "ωB97M-V against r²SCAN+rVV10": {"on_each_member's_sign": {"agree": 2, "disagree": 0}, "on_each_pair's_order": {"agree": 0, "disagree": 0, "too_close_to_tell": 1}, "mean_difference": -0.02, "mean_absolute_difference_as_percent_of_the_mean_size": 10.0, "mean_absolute_difference_in_changes_between_members_as_percent_of_their_mean_size": null}, "RPBE against r²SCAN+rVV10": {"on_each_member's_sign": {"agree": 0, "disagree": 2}, "on_each_pair's_order": {"agree": 0, "disagree": 0, "too_close_to_tell": 1}, "mean_difference": 0.34, "mean_absolute_difference_as_percent_of_the_mean_size": 170.0, "mean_absolute_difference_in_changes_between_members_as_percent_of_their_mean_size": null}}}, {"quantity": "the reaction energy, in eV", "methods_and_checks": ["Plane-wave PAW DFT on slabs in the DFT code, with no zero-point terms. A learned potential proposed the structures, r²SCAN+rVV10 converged them, and any other method is a single point on those. Where 17 saddles from the same search were set against experiments, mostly for small molecules on silicon and metals, r²SCAN+rVV10's energy from the gas was off by 0.38 eV on average (70% of their mean size), and too low in 16. Against seven measured activation energies of eliminations from silanes, halodisilanes and germanes in the gas, r²SCAN+rVV10 with zero-point terms was off by 0.18 eV on average (8%), and missed our mark on the changes between like reactions (0.28 eV off, or about 100% of their mean size). On those molecules ωB97M-V (7%) and CCSD(T) (5%) met our marks. The highest step of one atom's removal didn't predict the measured activation energies of eight whole etches of Si and SiO₂, and missed our mark. Three of those, all by halogens or their atoms, had a stage for which no path to a stable product was found, and the other five were off by 0.8 eV on average (about 80%). RPBE has no dispersion term, so can put a state that dispersion binds, as it does a large adsorbed molecule, far too high. The methods' agreement is therefore also counted without it."], "members": [{"member": "to *Ge (a back bond)", "note": "Its own record lists a doubt. It's to the lowest product found. The first search's product gives +0.09 eV in r²SCAN+rVV10. ", "r²SCAN+rVV10": -0.03, "HSE06-D3(BJ)": 0.01, "rev-vdW-DF2": -0.03, "RPBE": 0.36, "ωB97M-V": -0.02}, {"member": "to *SiH (a dimer bond)", "note": "Its own record lists a doubt.", "r²SCAN+rVV10": -0.71, "HSE06-D3(BJ)": -0.72, "rev-vdW-DF2": -0.68, "RPBE": -0.27, "ωB97M-V": -0.75}], "agreement": {"margin": 0.03, "all methods but RPBE": {"on_each_member's_sign": {"agree": 1, "disagree": 0, "too_close_to_tell": 1}, "on_each_pair's_order": {"agree": 1, "disagree": 0}}, "all methods": {"on_each_member's_sign": {"agree": 1, "disagree": 0, "too_close_to_tell": 1}, "on_each_pair's_order": {"agree": 1, "disagree": 0}}, "HSE06-D3(BJ) against r²SCAN+rVV10": {"on_each_member's_sign": {"agree": 1, "disagree": 0, "too_close_to_tell": 1}, "on_each_pair's_order": {"agree": 1, "disagree": 0}, "mean_difference": 0.015, "mean_absolute_difference_as_percent_of_the_mean_size": 6.8, "mean_absolute_difference_in_changes_between_members_as_percent_of_their_mean_size": 7.4}, "rev-vdW-DF2 against r²SCAN+rVV10": {"on_each_member's_sign": {"agree": 1, "disagree": 0, "too_close_to_tell": 1}, "on_each_pair's_order": {"agree": 1, "disagree": 0}, "mean_difference": 0.015, "mean_absolute_difference_as_percent_of_the_mean_size": 4.1, "mean_absolute_difference_in_changes_between_members_as_percent_of_their_mean_size": 4.4}, "ωB97M-V against r²SCAN+rVV10": {"on_each_member's_sign": {"agree": 1, "disagree": 0, "too_close_to_tell": 1}, "on_each_pair's_order": {"agree": 1, "disagree": 0}, "mean_difference": -0.015, "mean_absolute_difference_as_percent_of_the_mean_size": 6.8, "mean_absolute_difference_in_changes_between_members_as_percent_of_their_mean_size": 7.4}, "RPBE against r²SCAN+rVV10": {"on_each_member's_sign": {"agree": 1, "disagree": 0, "too_close_to_tell": 1}, "on_each_pair's_order": {"agree": 1, "disagree": 0}, "mean_difference": 0.415, "mean_absolute_difference_as_percent_of_the_mean_size": 112.2, "mean_absolute_difference_in_changes_between_members_as_percent_of_their_mean_size": 7.4}}}]}